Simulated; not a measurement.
{"material": "amorphous Hf₅₁Al₃₄Si₁₅ oxide", "nominal_atomic_percent": {"Al": 12.01, "Hf": 18.02, "O": 64.66, "Si": 5.3}, "how_its_cells_were_made": "The learned potential PET-MAD-S 1.6 cooled 6 melts of about 100 atoms (starting temperature 3900 to 4400 K) at 86 to 96 K/ps, with its pressure corrected to DFT's, to 45% of their starting temperature, and then to 300 K in a few ps. VASP, in r²SCAN+rVV10 without spin, then relaxed each glass's atoms and volume at 0 K. Springs kept the hot anions from pairing. So fast a quench leaves more disorder than a real glass has, and the composition may really crystallise or unmix.", "cell": "Number 6 of 6. One cell's values scatter about the glass's.", "atoms_in_the_cell": {"Al": 12, "Hf": 18, "O": 66, "Si": 6}, "structure": {"method": "A learned potential's quench, last relaxed in r²SCAN+rVV10 by our DFT code.", "cubic_cell_side_angstrom": 10.644, "positions_angstrom": {"Al": [[1.29, 5.89, 6.07], [3.14, 5.68, 3.69], [5.05, 0.36, 3.85], [7.7, 3.9, 9.35], [6.08, 6.24, 5.99], [2.5, 0.58, 5.44], [10.0, 9.82, 8.53], [4.8, 4.91, 1.35], [7.1, 10.13, 10.08], [1.24, 3.48, 4.83], [9.68, 0.2, 0.86], [9.31, 2.51, 4.35]], "Hf": [[7.7, 8.96, 6.87], [0.41, 3.61, 7.87], [10.31, 7.91, 1.07], [3.22, 1.36, 1.14], [3.99, 3.32, 5.99], [9.3, 6.32, 7.59], [6.5, 4.05, 4.14], [4.98, 1.74, 8.98], [7.85, 9.97, 3.44], [1.61, 7.75, 8.5], [7.04, 7.01, 10.32], [9.0, 4.92, 1.87], [4.6, 5.39, 8.66], [6.95, 2.24, 1.24], [2.02, 5.22, 0.1], [8.96, 6.91, 4.3], [5.55, 7.65, 2.86], [3.89, 8.28, 5.92]], "O": [[5.96, 6.25, 1.32], [5.83, 9.43, 3.69], [5.9, 8.25, 6.32], [2.98, 8.67, 10.2], [4.17, 4.38, 4.34], [6.69, 0.9, 2.84], [3.85, 1.02, 2.88], [2.9, 1.03, 7.13], [10.38, 3.16, 5.75], [2.99, 1.14, 9.61], [6.05, 4.37, 6.09], [5.1, 1.58, 0.45], [2.51, 2.25, 4.9], [3.28, 5.57, 1.95], [2.08, 7.42, 6.45], [2.04, 4.15, 6.52], [6.09, 1.39, 7.36], [9.1, 4.32, 8.33], [7.01, 8.78, 0.49], [6.74, 2.47, 9.58], [7.75, 2.57, 5.31], [9.42, 0.7, 4.31], [7.85, 6.76, 6.14], [7.85, 7.45, 8.5], [5.19, 7.43, 9.41], [8.04, 9.97, 8.6], [8.02, 0.67, 0.41], [10.57, 1.66, 1.05], [8.36, 2.95, 2.76], [10.1, 9.59, 10.33], [4.18, 8.62, 1.76], [10.05, 6.63, 2.67], [6.56, 5.22, 9.19], [9.6, 10.51, 6.9], [1.23, 9.92, 8.46], [5.75, 3.71, 2.22], [9.16, 8.95, 5.04], [5.36, 10.13, 9.41], [8.3, 5.07, 3.82], [10.24, 6.31, 5.71], [0.27, 2.91, 3.38], [4.32, 3.43, 8.02], [2.84, 6.21, 9.12], [4.08, 4.48, 10.47], [3.85, 10.16, 5.12], [5.35, 1.89, 4.98], [3.82, 7.27, 4.14], [4.5, 6.24, 6.82], [9.47, 9.65, 2.15], [10.22, 8.12, 7.93], [0.18, 4.4, 1.25], [1.53, 7.97, 1.79], [2.2, 3.03, 1.5], [3.56, 8.83, 7.89], [0.59, 1.68, 8.33], [2.12, 10.38, 1.24], [0.73, 6.89, 10.26], [8.82, 6.48, 0.5], [8.07, 3.89, 0.43], [1.6, 5.23, 4.38], [0.62, 5.76, 7.8], [1.05, 10.3, 5.23], [1.38, 3.87, 9.55], [7.64, 7.95, 3.13], [7.17, 10.59, 5.54], [6.08, 6.11, 4.2]], "Si": [[1.92, 0.76, 8.42], [4.36, 8.81, 9.29], [0.61, 2.9, 1.77], [10.11, 10.33, 5.39], [6.7, 1.46, 5.9], [2.71, 8.89, 1.21]]}}, "density": {"method": "The volume that VASP's r²SCAN+rVV10 gave after the learned potential's quench.", "known_error": "It was 4% from the measured density (root mean square) in 45 oxide glasses and dense films.", "g_per_cm3": 6.56}, "thermal_conductivity": {"method": "Calculated by the harmonic theory of Allen and Feldman, in r²SCAN+rVV10 without spin, by our plane-wave PAW DFT code. That relaxed the cell's atoms again at its volume, to 0.003 eV/Å, and found its force constants by perturbation theory, at 500 eV and Γ. They were interpolated to 4×4×4 wavevectors, with the long-ranged forces of the Born charges. A mode's diffusivity sums its couplings to the others by the heat flux, and we gave that sum's delta function a Gaussian's standard deviation of 1.3 meV, which is four spacings of the lower half of the modes. The modes have Bose–Einstein statistics, and the structure is frozen at every temperature. Anharmonicity, the long free paths of sound waves, any electrons' heat and a film's interfaces are left out.", "known_error": "It usually reads low, and it failed its check on films. For about 55 bulk oxide glasses at room temperature, it gave a median 0.8 of the measured value, and 0.65 to 1.1 for eight in ten. About a quarter of those were measured as diffusivities, which we multiplied by our own heat capacities. For 19 oxide and nitride films the median was 0.8 too, but that range was 0.5 to 1.6, and it predicted the changes between one laboratory's films no better than assuming none. In–Zn and In–Ga–Zn oxides read 0.45 to 0.75, and no oxide of Hf or Zr could be checked. Other temperatures are nearly unchecked, and the cold values can be much lower still, as Si₃N₄'s was at 100 K.", "at_300_k_w_per_m_k": 0.806, "along_x_y_and_z_at_300_k_w_per_m_k": [0.848, 0.75, 0.819], "by_temperature_w_per_m_k": {"100 K": 0.359, "150 K": 0.52, "200 K": 0.645, "250 K": 0.738, "300 K": 0.806, "400 K": 0.894, "500 K": 0.945, "600 K": 0.976}}, "dielectric_response": {"method": "Perturbation theory in r²SCAN+rVV10 by our DFT code, on a shifted 2×2×2 mesh, with the ions' part from the harmonic modes at Γ. One soft mode can dominate that part in a cell.", "known_error": "These weren't themselves checked against measurements. In 356 oxide cells both constants were a median 2% above those of a method in VASP, whose static constant erred by about 25% against measured oxides. That one was 1.6 to 1.8 times too high for five of nine films with much La or Zr, and only 0.4 to 0.6 of the four highest measured constants, those of Nb₂O₅, SrTa₂O₆, LaLuO₃ and a bismuth borate.", "electronic_dielectric_constant": 3.57, "static_dielectric_constant": 13.5, "mean_born_charges_e": {"Al": 2.94, "Hf": 4.8, "O": -2.16, "Si": 3.44}}, "run_times": ["r²SCAN+rVV10 relaxation, perturbation theory with a field and Allen–Feldman sums in our DFT code (102 atoms): 745 s on 16 vCPUs (AMD EPYC)."]}